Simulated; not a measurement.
{"formula": "Ca2PdAuN", "space_group": "P4/mmm", "property": "orbital make-up of the electronic states", "method": {"name": "r²SCAN, with Löwdin's projections of the states", "program": "our DFT code", "known_error": "In our tests on 61 crystals, our DFT code and VASP agreed within 0.05 eV on a centre and 1 point on a share nine times in ten, but another choice of orbitals often changes a share by 10 to 60% of itself, and typically moves a centre by 0.1 eV, or by 0.3 for an early metal's d and 0.7 for a metal's p."}, "notes": ["Our DFT code projects the states on free atoms' orbitals, made orthogonal by Löwdin's method, and our own script averages over energy, so counts and shares are approximate.", "A shell's centre is the mean energy of the middle 80% of its filled states, over all its element's atoms, and its marks are the means around their 10% and 90% points. Its count includes its share of the bonds, so a formally empty shell has one too.", "What a shell has below the lowest energy that is counted, as in the 2s bands of N, O and F, is left out, so its count can be short.", "Energies are from the Fermi level, and states are counted down to −12 eV. A shell may have gaps between its marks, so its centre is a mean and needn't be a level. Weight in a distant band can pull a mark far out, and the centre too.", "Densities of states are of both spins, and are converged to about 5%, except beside narrow peaks and in dips. Those at the Fermi level are averaged over about 0.1 eV, so beside a steep edge they take in its tail.", "The rest of the states lies in shells that aren't named, such as most elements' outer s, or in no orbital, as between the atoms. Most metals' empty p shells aren't projected on, so their neighbours' counts and shares take in part of that weight.", "The empty d shell of Ca is projected on for the shares, and not for the counts.", "The d shell of Ca is wide enough to take in part of the neighbours' states, so its weight at the Fermi level can be too high.", "These states are calculated without spin–orbit coupling, which would split Au 5d."], "caution": "The crystal's structure or ground state is in some doubt; see the notes after the results.", "structure": {"cell": {"a": 4.889, "c": 3.982}, "sites": [["Ca", "2e", 0, 0.5, 0.5], ["Pd", "1a", 0, 0, 0], ["Au", "1c", 0.5, 0.5, 0], ["N", "1b", 0, 0, 0.5]], "relaxed_in": "r²SCAN", "starting_structure": "a calculated one from the Alexandria database"}, "values": {"filled_shells": {"Pd 4d": {"electrons_per_atom": 9.0, "centre_eV": -3.25, "lower_mark_eV": -5.2, "upper_mark_eV": -1.4}, "Au 5d": {"electrons_per_atom": 9.9, "centre_eV": -4.62, "lower_mark_eV": -4.9, "upper_mark_eV": -4.1}, "N 2p": {"electrons_per_atom": 4.5, "centre_eV": -3.41, "lower_mark_eV": -5.9, "upper_mark_eV": -0.7}}, "states_at_the_fermi_level_per_eV_per_atom": 0.34, "mean_states_per_eV_per_atom_in_ranges_from_the_fermi_level": {"−1.5 to 0 eV": 0.38, "−0.3 to 0 eV": 0.39, "0 to 0.3 eV": 0.35, "0 to 1.5 eV": 0.41}, "shares_at_the_fermi_level_percent": {"Ca 3d": 30, "N 2p": 23, "Pd 4d": 19, "Au 5d": 1, "the rest": 27}, "states_at_the_fermi_level_per_eV_per_atom_of_its_element": {"Ca 3d": 0.26, "Pd 4d": 0.32, "Au 5d": 0.015, "N 2p": 0.39}}, "ground_state": {"method": "r²SCAN", "program": "our DFT code", "energy_above_hull_meV_per_atom": 61, "magnetic_order": "antiferromagnetic"}, "notes_on_the_results": {"notes": ["Within 1.5 eV of the Fermi level the density of states, per eV and atom and averaged over about 0.1 eV, is highest (0.53) at the lower end of that range. Within 1.5 eV of the Fermi level it is lowest (0.28) at +0.05 eV.", "The remaining notes are on the crystal's structure and ground state.", "Only some starts reach its moments, and DFT often gives such a metal moments that the real one lacks, so this one's may not be real."]}, "run_times": {"this_property": ["Our DFT code, r²SCAN single point with density of states, 2 runs (10 atoms, 225 k-points, 1,700-point k-mesh for the density of states, spin-polarised): 22 to 24 s each on 16 vCPUs (AMD EPYC).", "Of these, the runs added for the analysis of the shells (methods run: r²SCAN) used 5.9 vCPU-minutes.", "Of these, the runs added for the analysis of the Fermi level (methods run: r²SCAN) used 6.4 vCPU-minutes.", "A calculation may also rest on runs that weren't added for it."]}}